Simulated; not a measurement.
{"formula": "Rh2CrGe", "space_group": "I4/mmm", "property": "electric field gradients and quadrupole couplings", "method": {"name": "r²SCAN", "program": "dft", "known_error": "In our tests on 74 crystals, none a known magnet or with a U, 83 quadrupole couplings lay typically 10% from the measured ones, but small ones can be far off, and in four salts with nearly degenerate d orbitals Fe's Mössbauer splittings were mostly 1.6 to 3 times too large."}, "notes": ["The gradients are for atoms at rest. Vzz is the tensor's principal value of largest size. A coupling is the size of eQVzz/h, for the isotope's tabulated quadrupole moment Q (Stone, IAEA, INDC(NDS)-0833, 2021).", "The gradients are those of the magnetic state, whose order, uneven filling of the orbitals or slight distortion can give a site a gradient or an asymmetry that the structure's symmetry forbids. Where it makes a site's atoms differ, the largest is given. An NQR line leaves out the hyperfine field of that order, which would split it.", "The remaining notes are on the crystal's structure and ground state.", "r²SCAN can give a metal moments that are too large, or that the real one lacks, and can choose the wrong order."], "caution": "Some of these results are doubtful; see the notes after them.", "values": {"sites": {"Rh": {"Vzz_1e21_V_per_m2": 2.44, "asymmetry": 0.0}, "Cr": {"Vzz_1e21_V_per_m2": -0.58, "asymmetry": 0.0, "Vzz_axis": "along c", "isotope": "53Cr", "quadrupole_coupling_size_MHz": 2.1, "highest_NQR_line_MHz": 1.05}, "Ge": {"Vzz_1e21_V_per_m2": -0.49, "asymmetry": 0.0, "isotope": "73Ge", "quadrupole_coupling_size_MHz": 2.32, "highest_NQR_line_MHz": 0.386}}}, "structure": {"cell": {"a": 3.938, "c": 7.015}, "sites": [["Rh", "4d", 0, 0.5, 0.25], ["Cr", "2a", 0, 0, 0], ["Ge", "2b", 0, 0, 0.5]], "relaxed_in": "r²SCAN", "starting_structure": "a calculated one from the Alexandria database"}, "ground_state": {"method": "r²SCAN", "program": "dft", "energy_above_hull_meV_per_atom": 0, "magnetic_order": "antiferromagnetic"}, "notes_on_the_results": {"notes": ["By Löwdin's projections, Cr's d orbitals hold 4.94 electrons, and dxy + dx²−y² − (dxz + dyz)/2 − dz² is +0.05, with z along the axis of Vzz. These counts move charge from anions to cations, so they compare only between sites with like neighbours, and to about 0.03 electron. A positive imbalance makes Vzz more positive, but uneven p orbitals, which aren't counted, often outweigh it.", "At Rh and Ge, a coarser mesh of k-points may change the gradient by up to a quarter, or by 0.04 × 10²¹ V/m² where it is small."]}, "run_times": {"this_property": ["r²SCAN single point with electric field gradients, 2 runs (8 atoms, spin-polarised): 17 s (1,690 k-points) and 38 s (3,600 k-points) on 16 vCPUs (AMD EPYC).", "r²SCAN single point (8 atoms, 810 k-points, spin-polarised): 36 s on 4 vCPUs (AMD EPYC).", "Together these used 17 vCPU-minutes."]}}